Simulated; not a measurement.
{"formula": "Y3IrIn3Si2", "space_group": "P-62m", "property": "Mössbauer parameters", "of": {"nucleus": "193Ir"}, "method": {"name": "r²SCAN", "program": "dft", "known_error": "These runs use's own PAW data, which differ from the ground state's."}, "notes": ["Spin–orbit coupling is left out, which can move the gradients at and beside Ir and In. In our tests it moved some heavy elements' by next to nothing, and Bi's in Bi₂Se₃ by over half."], "values": {"sites": {"Ir": {"isomer_shift_mm_per_s": 0.04, "quadrupole_splitting_mm_per_s": 1.1, "Vzz_1e21_V_per_m2": 7.14, "asymmetry": 0, "Vzz_axis": "along c"}}}, "structure": {"cell": {"a": 7.214, "c": 4.31}, "sites": [["Y", "3f", 0.4066, 0, 0], ["Ir", "1a", 0, 0, 0], ["In", "3g", 0.7538, 0, 0.5], ["Si", "2d", "1/3", "2/3", 0.5]], "relaxed_in": "r²SCAN", "starting_structure": "a calculated one from the Alexandria database"}, "ground_state": {"method": "r²SCAN", "program": "dft", "energy_above_hull_meV_per_atom": 59, "magnetic_order": "none"}, "notes_on_the_results": {"notes": ["The parameters are for atoms at rest. Velocities are for the γ ray of 73 keV. The splitting has the sign of eQVzz, for the ground level's tabulated quadrupole moment Q of +751 mb (Stone, IAEA, INDC(NDS)-0833, 2021).", "By Löwdin's projections in the DFT code, Ir's d orbitals hold 8.13 electrons, and dxy + dx²−y² − (dxz + dyz)/2 − dz² is +0.12, with z along the axis of Vzz. These counts move charge from anions to cations, so they compare only between sites with like neighbours, and to about 0.03 electron. A positive imbalance makes Vzz more positive, but uneven p orbitals, which aren't counted, often outweigh it.", "The isomer shift is against Ir metal, from the density at the nucleus by a straight line that is fitted to the measured shifts of 7 sites. So few sites make the known error itself unsure, and five of them are complex ions, which we calculated in salts of our own choice."]}, "run_times": {"this_property": ["r²SCAN single point with electric field gradients (9 atoms, 2,736 k-points): 65 s on 4 vCPUs (Intel Xeon).", "r²SCAN single point with electric field gradients on a coarser k-mesh as a check (9 atoms, 1,215 k-points): 39 s on 4 vCPUs (Intel Xeon).", "r²SCAN single point (9 atoms, 588 k-points): 28 s on 4 vCPUs (AMD EPYC).", "Together these used 8.8 vCPU-minutes."]}}